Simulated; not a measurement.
{"formula": "PbCdOCl2", "space_group": "P2_1/c", "property": "spin–orbit splittings at the band edges", "method": {"name": "r²SCAN with spin–orbit coupling", "program": "dft", "known_error": "In our tests on 11 semiconductors with no atom heavier than tellurium, r²SCAN's split-off energies were typically 5% under the measured ones (in Carrier and Wei, arXiv:cond-mat/0403409), while its gaps are usually too narrow, and its spin splittings have had only one test against measurement (Sakano et al., arXiv:1205.3005)."}, "notes": ["The bands, and so the gap, were made self-consistent with spin–orbit coupling, with no atom moved.", "The crystal has an inversion, which with time reversal keeps every level twofold, so no band's spins are split.", "Coordinates of k are in the reciprocal axes of the conventional cell.", "The remaining notes are on the crystal's structure and ground state.", "The gap in r²SCAN is typically 20 to 30% too narrow, by our tests.", "With spin–orbit coupling a gap in r²SCAN is usually too narrow, so it needn't be nearer the real one than the gap without."], "values": {"r²SCAN_gap_without_the_coupling_eV": 3.78, "r²SCAN_gap_with_the_coupling_eV": 3.6, "valence_top_at": "near k = (0.5, 0, −0.08)", "conduction_bottom_at": "near k = (0.5, 0.17, 0)", "valence_spin_splitting_meV": 0, "valence_spin_splitting_coefficient_α_eV_Å": 0, "conduction_spin_splitting_meV": 0, "conduction_spin_splitting_coefficient_α_eV_Å": 0}, "structure": {"cell": {"a": 6.37, "b": 12.135, "c": 5.972, "beta": 95.63}, "sites": [["Pb", "4e", 0.1719, 0.1444, 0.3228], ["Cd", "4e", 0.4676, 0.6514, 0.6263], ["O", "4e", 0.3518, 0.2456, 0.5933], ["Cl", "4e", 0.0892, 0.6565, 0.7091], ["Cl", "4e", 0.3792, 0.5389, 0.2353]], "relaxed_in": "r²SCAN", "starting_structure": "a calculated one from the Open Quantum Materials Database"}, "ground_state": {"method": "r²SCAN", "program": "dft", "energy_above_hull_meV_per_atom": 1, "magnetic_order": "none"}, "notes_on_the_results": {"notes": ["Without the coupling, neither edge is a threefold level that lies clear of the other bands, so no split-off energy is given."]}, "run_times": {"this_property": ["r²SCAN+SOC single point with band energies (20 atoms, 24 k-points, with a search for the band edges over many further k-points): 30 s on 16 vCPUs (AMD EPYC)."]}}